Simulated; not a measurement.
{"formula": "SiP2O7", "space_group": "Pa-3", "property": "relaxed structure and ground state", "method": {"name": "rev-vdW-DF2", "program": "VASP 6.6.1", "in_general": "The crystal is relaxed with density functional theory in VASP, a plane-wave PAW code, using rev-vdW-DF2, a nonlocal van der Waals functional, with spin. DFT starts from a learned potential's guess (PET-MAD or PET-OMat) where that lies near the starting structure, and from the starting structure too where the guess goes far. A few collinear magnetic orders are tried wherever a moment survives, and the relaxation keeps the starting symmetry unless such an order lowers it. All this is at 0 K, for perfectly ordered crystals, without zero-point energy, spin–orbit coupling or a Hubbard U. VASP gives the energies, forces and stresses, and our own optimiser moves the atoms and the cell, with the stress corrected for the finite cutoff.", "caveats": ["This is the small average cell, with straight P–O–P links. The real cubic crystal has a cell 27 times as large, in which most are bent."]}, "structure": {"cell": {"a": 7.686}, "sites": [["Si", "4a", 0, 0, 0], ["P", "8c", 0.3797, 0.3797, 0.3797], ["O", "4b", 0.5, 0.5, 0.5], ["O", "24d", 0.0613, 0.6925, 0.3927]], "relaxed_in": "rev-vdW-DF2", "starting_structure": "a calculated one from the Materials Project", "before_relaxation": {"space_group": "Pa-3", "cell": {"a": 7.734}, "sites": [["Si", "4a", 0, 0, 0], ["P", "8c", 0.381, 0.381, 0.381], ["O", "4b", 0.5, 0.5, 0.5], ["O", "24d", 0.0609, 0.6952, 0.3988]]}}, "values": {"volume_Å3_per_atom": 11.35, "density_g_per_cm3": 2.95, "formation_energy_eV_per_atom": -2.34, "band_gap_eV": 5.61, "least_direct_gap_eV": 5.61, "magnetic_order": "none"}, "notes_on_the_results": {"notes": ["Relaxed SiP₂O₇: space group Pa-3, 40 atoms in the primitive cell, 11.35 Å³ per atom, 2.95 g/cm³", "Neighbours: Si has 6 O at 1.76 Å [SiO₆ octahedron]. P has 4 O (3 at 1.51 and 1 at 1.60 Å). O1 has 2 P at 1.60 Å (180° apart). O2 has 1 P at 1.51 Å and 1 Si at 1.76 Å (P–O–Si 156°).", "Formation energy: −2.340 eV per atom, from Si (space group Fd-3m), black P (space group Cmce; measured enthalpies start from red P or else from white P, which lies higher) and O₂ molecules.", "Magnetism: no moments survive from a start with parallel spins.", "Band gap (rev-vdW-DF2): 5.61 eV, direct, at Γ."]}, "run_times": {"this_calculation": ["The learned potential PET-MAD, first guess at the structure, which DFT may not use (40 atoms): 16 s on 4 vCPUs (AMD EPYC).", "VASP, rev-vdW-DF2 single point, 2 runs (40 atoms): 84 s (3×3×3 k-mesh, spin-polarised, light settings) and 1.8 min (54 k-points) on 32 vCPUs (AMD EPYC).", "The learned potential PET-OMat, finite-difference Hessian to precondition DFT's relaxation (40 atoms): 12 s on 4 vCPUs (AMD EPYC).", "VASP, rev-vdW-DF2 relaxation (40 atoms, 3×3×3 k-mesh, 3 steps): 7.5 min on 32 vCPUs (AMD EPYC).", "VASP, rev-vdW-DF2 single point with band energies (40 atoms, 3×3×3 k-mesh, bands at 17 k-points): 2.5 min on 32 vCPUs (AMD EPYC).", "Together these used 7.0 vCPU-hours."]}}